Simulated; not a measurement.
{"formula": "Ba2SrSnN", "space_group": "P4/mmm", "property": "magnetic moments under pressure", "method": {"name": "r²SCAN+rVV10, from cells of slightly less and more volume with the shape and atoms relaxed, at 0 K", "program": "dft", "known_error": "In our tests of r²SCAN on three strongly magnetic metals, the net moment's fall with pressure was within 12% of the measured one in two of them, but three times too small in YFe₂, and in 29 crystals whose d ln m/d ln V was 1 or more, another meta-GGA found no magnetic order in half, and typically differed by a factor of two in the rest."}, "notes": ["The values leave out spin–orbit coupling."], "caution": "The crystal's structure or ground state is in some doubt; see the notes after the results.", "values": {"log_moment_slope_with_log_volume": 0.17, "hydrostatic_bulk_modulus_GPa": 40.3}, "structure": {"cell": {"a": 5.472, "c": 5.283}, "sites": [["Ba", "2e", 0, 0.5, 0.5], ["Sr", "1a", 0, 0, 0], ["Sn", "1c", 0.5, 0.5, 0], ["N", "1b", 0, 0, 0.5]], "relaxed_in": "r²SCAN+rVV10", "starting_structure": "a calculated one from the Alexandria database"}, "ground_state": {"method": "r²SCAN+rVV10", "program": "dft", "energy_above_hull_meV_per_atom": 60, "magnetic_order": "ferromagnetic", "kind_of_order_is_decided_in_this_method": false}, "notes_on_the_results": {"notes": ["With 2% less and more volume (steps of 0.02 in ln V), and the shape and atoms relaxed, in the same magnetic order, the pressure changes by +0.84 and −0.77 GPa, which is a bulk modulus of 40.3 GPa. Each 1% of volume changes a by 0.37% and c by 0.26%.", "The integral of the spin density's size, which is 0.18 μB per atom, changes by −0.33% when squeezed and by +0.34% when stretched, so d ln m/d ln V is 0.17. The net moment changes by −0.002 and +0.002 μB per formula unit.", "The remaining notes are on the crystal's structure and ground state.", "The magnetic order is undecided, since the lowest states are too close to rank with confidence. DFT often gives a metal weak moments that the real one lacks, so this one's may not be real.", "A distortion to a lower symmetry strains the crystal by up to 2.4%, which is averaged out in the structure that is given."]}, "run_times": {"this_property": ["r²SCAN+rVV10 relaxation in a fixed cell, 8 runs (10 atoms, 300 k-points, spin-polarised, 1 step): 20 to 36 s each on 16 vCPUs (Intel Xeon), summing to 3.9 min."]}}